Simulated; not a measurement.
{"formula": "LiTl2CmCl6", "space_group": "P-1", "property": "electric field gradients and quadrupole couplings", "method": {"name": "r²SCAN+rVV10", "program": "dft", "known_error": "In our tests on 74 crystals, none a known magnet or with a U, 83 quadrupole couplings lay typically 10% from the measured ones, but small ones can be far off, and in four salts with nearly degenerate d orbitals Fe's Mössbauer splittings were mostly 1.6 to 3 times too large."}, "notes": ["The gradients are for atoms at rest. Vzz is the tensor's principal value of largest size. A coupling is the size of eQVzz/h, for the isotope's tabulated quadrupole moment Q (Stone, IAEA, INDC(NDS)-0833, 2021). A site's number counts its element's sites in the structure's order.", "Spin–orbit coupling is left out, which can move the gradients at and beside Tl and Cm. In our tests it moved some heavy elements' by next to nothing, and Bi's in Bi₂Se₃ by over half.", "We haven't compared a gradient at Tl1 and Tl2 with measurement, so the known error doesn't cover it.", "The gradients are those of the magnetic state, whose order, uneven filling of the orbitals or slight distortion can give a site a gradient or an asymmetry that the structure's symmetry forbids. Where it makes a site's atoms differ, the largest is given. An NQR line leaves out the hyperfine field of that order, which would split it.", "The remaining notes are on the crystal's structure and ground state.", "Nearly all the compounds of Cm from which the hull is built are copies of like elements' compounds, so a missing competing phase is likelier than usual.", "Without spin–orbit coupling, the gap in r²SCAN+rVV10 of a halide of Tl or Pb is typically about 10% too narrow.", "With spin–orbit coupling a gap in r²SCAN+rVV10 is usually too narrow, so it needn't be nearer the real one than the gap without.", "r²SCAN+rVV10 can choose the wrong magnetic order, or give one to a crystal that really has none."], "caution": "Some of these results are doubtful; see the notes after them.", "structure": {"cell": {"a": 7.257, "b": 7.311, "c": 10.126, "alpha": 89.71, "beta": 89.71, "gamma": 87.6}, "sites": [["Li", "1a", 0, 0, 0], ["Li", "1h", 0.5, 0.5, 0.5], ["Tl", "2i", 0.0067, 0.5017, 0.745], ["Tl", "2i", 0.4954, 0.9933, 0.238], ["Cm", "1b", 0, 0, 0.5], ["Cm", "1e", 0.5, 0.5, 0], ["Cl", "2i", 0.0553, 0.9391, 0.2416], ["Cl", "2i", 0.2208, 0.2878, 0.4974], ["Cl", "2i", 0.24, 0.7585, 0.9425], ["Cl", "2i", 0.2479, 0.2412, 0.0025], ["Cl", "2i", 0.287, 0.77, 0.5567], ["Cl", "2i", 0.4444, 0.5589, 0.2587]], "relaxed_in": "r²SCAN+rVV10", "starting_structure": "a guess, made by putting other elements into another crystal's structure, with its cell estimated from like compounds, by learned potentials and a fit to DFT's volumes"}, "values": {"sites": {"Li1": {"Vzz_1e21_V_per_m2": 0.027, "asymmetry": 0.28, "isotope": "7Li", "quadrupole_coupling_size_MHz": 0.026, "highest_NQR_line_MHz": 0.013}, "Li2": {"Vzz_1e21_V_per_m2": 0.032, "asymmetry": 0.04, "isotope": "7Li", "quadrupole_coupling_size_MHz": 0.031, "highest_NQR_line_MHz": 0.015}, "Tl1": {"Vzz_1e21_V_per_m2": -3.39, "asymmetry": 0.3}, "Tl2": {"Vzz_1e21_V_per_m2": -7.94, "asymmetry": 0.12}, "Cm1": {"Vzz_1e21_V_per_m2": null}, "Cm2": {"Vzz_1e21_V_per_m2": null}, "Cl1": {"Vzz_1e21_V_per_m2": 2.57, "asymmetry": 0.73, "Vzz_axis": "towards a neighbouring Cm", "isotope": "35Cl", "quadrupole_coupling_size_MHz": 5.07, "highest_NQR_line_MHz": 2.75}, "Cl2": {"Vzz_1e21_V_per_m2": 2.37, "asymmetry": 0.18, "Vzz_axis": "towards a neighbouring Cm", "isotope": "35Cl", "quadrupole_coupling_size_MHz": 4.67, "highest_NQR_line_MHz": 2.35}, "Cl3": {"Vzz_1e21_V_per_m2": 2.61, "asymmetry": 0.64, "Vzz_axis": "towards a neighbouring Cm", "isotope": "35Cl", "quadrupole_coupling_size_MHz": 5.15, "highest_NQR_line_MHz": 2.74}, "Cl4": {"Vzz_1e21_V_per_m2": 2.29, "asymmetry": 0.03, "Vzz_axis": "along its bonds to Cm and Li", "isotope": "35Cl", "quadrupole_coupling_size_MHz": 4.53, "highest_NQR_line_MHz": 2.27}, "Cl5": {"Vzz_1e21_V_per_m2": 2.66, "asymmetry": 0.57, "Vzz_axis": "towards a neighbouring Cm", "isotope": "35Cl", "quadrupole_coupling_size_MHz": 5.25, "highest_NQR_line_MHz": 2.76}, "Cl6": {"Vzz_1e21_V_per_m2": 2.65, "asymmetry": 0.65, "Vzz_axis": "towards a neighbouring Cm", "isotope": "35Cl", "quadrupole_coupling_size_MHz": 5.23, "highest_NQR_line_MHz": 2.79}}}, "ground_state": {"method": "r²SCAN+rVV10", "program": "dft", "energy_above_hull_meV_per_atom": 42, "magnetic_order": "ferrimagnetic", "kind_of_order_is_decided_in_this_method": false}, "notes_on_the_results": {"notes": ["In 10²¹ V/m², Vzz comes out as +6.23 (asymmetry 0.39) at Cm1 and +3.09 (asymmetry 0.58) at Cm2. That isn't given as a value, since the f shell may be partly filled, and this calculation can't be relied on for which of its orbitals are filled.", "By Löwdin's projections, Cl3's p orbital along the axis of Vzz holds 1.80 electrons, and the two across it 1.84 each on average; Cl5's p orbital along the axis of Vzz holds 1.80 electrons, and the two across it 1.84 each on average; Cl6's p orbital along the axis of Vzz holds 1.80 electrons, and the two across it 1.84 each on average. These counts move charge from anions to cations, so they compare only between sites with like neighbours, and to about 0.03 electron. In our tests an imbalance of under 0.2 electron followed the gradient poorly.", "The remaining notes are on the crystal's structure and ground state.", "The magnetic order is undecided, since the lowest states are too close to rank with confidence. Its opposed Cm moments are equal, as in an antiferromagnet, and it counts as ferrimagnetic only because no symmetry relates their sites. The spins lie 7.1 Å or more apart and hardly couple, so they would be paramagnetic at all but the lowest temperatures."]}, "run_times": {"this_property": ["r²SCAN+rVV10 single point with electric field gradients (20 atoms, 72 k-points, spin-polarised): 60 s on 16 vCPUs (Intel Xeon).", "r²SCAN+rVV10 single point (20 atoms, 72 k-points, spin-polarised): 2.8 min on 16 vCPUs (Intel Xeon).", "Together these used 61 vCPU-minutes."]}}